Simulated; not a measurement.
{"formula": "CaVP2O7", "space_group": "P-1", "property": "magnetic ordering temperature, exchange couplings and magnons", "method": {"name": "r²SCAN+U (U = 1 eV on V) fit to collinear orders' energies, with a classical Monte Carlo", "program": "The DFT code and UppASD 6.0.2", "known_error": "On oxides and fluorides with a U it was mostly too low, and came within a quarter of the measured ordering temperature for 7 of 9 in our first test but only 1 of 11 in a second, where it gave 0.1 to 2 times the measured one, and it was far too high for a ferromagnetic iodide."}, "notes": ["The couplings are from the energies of collinear orders, with the relaxed crystal held. 16 runs were made, in cells of up to 44 atoms. The k-meshes have 18 to 48 points.", "The magnons are from linear spin-wave theory without anisotropy.", "The Curie–Weiss temperature is much rougher than an ordering temperature, and can have the wrong sign where couplings compete.", "A coupling's neighbours are the number of such pairs that an atom of its first site has, on average.", "With the same couplings, quantum spins S would have mean-field and Curie–Weiss temperatures (S + 1)/S times as large as these classical ones.", "With a U the couplings and magnons may still be too strong. Classical spins order too low, which can hide that in the temperature.", "The remaining notes are on the crystal's structure and ground state.", "In our tests on oxides, the gap in r²SCAN with a U missed measured ones by 0.5 eV on average, and was about as often too wide as too narrow.", "r²SCAN+U can choose the wrong magnetic order, or give one to a crystal that really has none."], "caution": "The crystal's structure or ground state is in some doubt; see the notes after the results.", "structure": {"cell": {"a": 6.606, "b": 6.59, "c": 6.493, "alpha": 82.97, "beta": 87.29, "gamma": 66.02}, "sites": [["Ca", "2i", 0.1896, 0.2636, 0.3715], ["V", "2i", 0.2224, 0.8988, 0.8509], ["P", "2i", 0.2585, 0.7646, 0.3572], ["P", "2i", 0.3215, 0.3631, 0.8725], ["O", "2i", 0.1388, 0.9457, 0.178], ["O", "2i", 0.1403, 0.6182, 0.4351], ["O", "2i", 0.1468, 0.6003, 0.8733], ["O", "2i", 0.2571, 0.2079, 0.7636], ["O", "2i", 0.3051, 0.8839, 0.5248], ["O", "2i", 0.4239, 0.2578, 0.086], ["O", "2i", 0.4844, 0.6002, 0.2684]], "relaxed_in": "r²SCAN+U (U = 1 eV on V)", "starting_structure": "a calculated one from the Materials Project"}, "values": {"neel_temperature_K": 4.4, "mean_field_temperature_K": 38, "curie_weiss_temperature_K": -32, "model_keeps_the_order": true, "magnon_bandwidth_meV": 3.8, "fastest_magnon_speed_km_per_s": 1.4, "slowest_magnon_speed_km_per_s": 0.78, "mean_spins_with_what_they_induce_μB": {"V": 3.0}, "chief_couplings": [{"pair": "V–V", "distance_Å": 3.33, "neighbours": 1, "spins": "opposed", "J_meV": -9.1}, {"pair": "V–V", "distance_Å": 4.92, "neighbours": 1, "spins": "parallel", "J_meV": 0.01}, {"pair": "V–V", "distance_Å": 5.23, "neighbours": 1, "spins": "parallel", "J_meV": 0.26}, {"pair": "V–V", "distance_Å": 5.27, "neighbours": 1, "spins": "opposed", "J_meV": 0.03}, {"pair": "V–V", "distance_Å": 6.07, "neighbours": 1, "spins": "parallel", "J_meV": 0.01}, {"pair": "V–V", "distance_Å": 6.49, "neighbours": 2, "spins": "parallel", "J_meV": 0.14}, {"pair": "V–V", "distance_Å": 6.59, "neighbours": 2, "spins": "parallel", "J_meV": 0.14}]}, "ground_state": {"method": "r²SCAN+U", "program": "dft", "energy_above_hull_meV_per_atom": 0, "magnetic_order": "antiferromagnetic"}, "notes_on_the_results": {"notes": ["They are fitted to E = −Σ J e·e over pairs of unit vectors, so a positive J favours parallel spins. There are 7 couplings, out to 6.6 Å, which take in those of longer bonds. The fit misses the energies by 0.00 meV per spin, where those energies span 9.9 meV per spin.", "All of one atom's couplings add up to: V +9.90 meV. In such a sum each counts as positive where it favours this order. In the model, parallel spins lie 9.1 meV per spin above this order, with the structure held.", "In the model this order is stable against every small turn, so no spiral, canting or other order lies lower.", "The remaining notes are on the crystal's structure and ground state.", "The crystal's relaxation moved far from the starting structure."]}, "run_times": {"this_property": ["r²SCAN+U single point, 16 runs (spin-polarised): from 11 s (44 atoms, 18 k-points) to 25 s (44 atoms, 24 k-points) on 16 vCPUs (AMD EPYC), summing to 4.2 min.", "UppASD, classical Heisenberg Monte Carlo temperature scan with the model's ground state and spin waves (4 spins and 18 couplings per cell, supercells of some thousands of spins): 15 s on 16 vCPUs (Intel Xeon).", "Together these used 71 vCPU-minutes."]}}